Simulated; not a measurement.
{"material": "amorphous Ta₅₁Si₃₅Hf₁₄ oxide", "nominal_atomic_percent": {"Hf": 4.3, "O": 69.28, "Si": 10.75, "Ta": 15.67}, "how_its_cells_were_made": "The learned potential PET-MAD-S 1.6 cooled 6 melts of about 102 atoms (starting temperature 4300 to 4500 K) at 95 to 99 K/ps, with its pressure corrected to DFT's, to 45% of their starting temperature, and then to 300 K in a few ps. VASP, in r²SCAN+rVV10 without spin, then relaxed each glass's atoms and volume at 0 K. Springs kept the hot anions from pairing. So fast a quench leaves more disorder than a real glass has, and the composition may really crystallise or unmix.", "cell": "Number 5 of 6. One cell's values scatter about the glass's.", "atoms_in_the_cell": {"Hf": 5, "O": 72, "Si": 11, "Ta": 16}, "structure": {"method": "A learned potential's quench, last relaxed in r²SCAN+rVV10 by our DFT code.", "cubic_cell_side_angstrom": 11.777, "positions_angstrom": {"Hf": [[4.6, 5.14, 2.51], [8.97, 9.27, 9.84], [0.36, 7.96, 4.31], [3.59, 8.31, 4.04], [8.88, 1.44, 5.87]], "O": [[11.21, 8.7, 2.54], [10.94, 9.15, 9.7], [5.41, 3.36, 3.06], [3.56, 2.26, 5.04], [2.72, 0.19, 2.48], [3.66, 8.84, 7.06], [2.53, 4.17, 3.29], [4.22, 1.27, 10.61], [3.22, 2.69, 1.26], [0.42, 1.72, 6.94], [3.13, 10.78, 11.57], [4.14, 5.87, 0.77], [8.92, 10.47, 2.41], [0.57, 5.89, 4.26], [9.64, 1.72, 10.29], [2.11, 7.8, 5.48], [8.67, 8.63, 7.94], [5.01, 0.53, 7.65], [1.05, 3.42, 5.3], [5.21, 5.56, 10.0], [4.19, 10.43, 8.96], [10.03, 6.28, 7.49], [11.74, 0.03, 9.76], [11.57, 10.54, 7.54], [0.07, 6.61, 0.44], [10.55, 0.38, 0.66], [8.14, 7.98, 2.56], [4.94, 0.26, 1.45], [3.73, 6.39, 3.64], [6.68, 9.4, 0.97], [0.03, 3.2, 10.88], [6.09, 10.65, 10.58], [7.0, 1.25, 9.6], [5.99, 10.17, 6.36], [8.0, 6.36, 5.41], [9.3, 9.31, 0.32], [2.51, 0.03, 6.89], [2.69, 5.23, 5.77], [5.5, 7.94, 4.64], [11.68, 4.24, 7.52], [2.29, 5.28, 10.52], [11.34, 5.66, 9.71], [6.36, 5.93, 2.95], [8.88, 1.4, 7.79], [0.23, 9.79, 0.4], [5.15, 4.04, 5.97], [4.03, 5.85, 7.61], [10.49, 0.22, 5.31], [3.07, 3.23, 7.46], [8.77, 11.14, 9.52], [0.09, 11.44, 2.8], [4.13, 9.44, 2.5], [7.95, 11.55, 5.44], [7.36, 2.51, 5.15], [5.33, 0.75, 4.31], [0.66, 9.89, 4.92], [1.44, 1.05, 0.05], [10.56, 8.04, 5.51], [7.97, 8.87, 5.22], [6.4, 10.29, 3.68], [4.78, 8.37, 11.01], [2.32, 8.16, 11.65], [7.34, 8.3, 10.45], [0.92, 6.67, 7.68], [10.18, 3.0, 5.63], [1.84, 8.06, 2.76], [0.94, 2.16, 2.59], [1.6, 9.85, 9.29], [1.1, 4.38, 1.18], [1.42, 0.77, 4.73], [3.06, 7.61, 9.22], [3.79, 10.4, 4.88]], "Si": [[11.41, 5.73, 8.1], [8.6, 0.96, 9.31], [3.83, 4.5, 6.73], [1.31, 0.67, 3.11], [1.67, 4.8, 4.57], [7.11, 10.26, 5.16], [11.55, 3.14, 6.36], [8.19, 9.25, 1.56], [1.92, 3.3, 2.01], [6.22, 9.15, 11.2], [0.07, 10.31, 9.12]], "Ta": [[4.23, 10.62, 6.79], [5.38, 0.29, 9.51], [4.76, 11.11, 3.09], [0.89, 8.16, 1.1], [3.11, 9.44, 10.29], [9.08, 7.58, 6.47], [2.36, 1.85, 6.32], [0.27, 11.36, 5.92], [10.69, 10.49, 1.65], [5.57, 2.58, 4.69], [0.6, 5.01, 11.19], [7.09, 7.27, 4.0], [11.39, 1.32, 11.06], [2.71, 7.19, 7.32], [3.93, 6.41, 10.75], [3.3, 0.85, 0.51]]}}, "density": {"method": "The volume that VASP's r²SCAN+rVV10 gave after the learned potential's quench.", "known_error": "It was 4% from the measured density (root mean square) in 45 oxide glasses and dense films.", "caution": "Some of these results are doubtful; see the notes after them.", "g_per_cm3": 5.34, "notes_on_the_results": {"caution": ["In this cell, 7.8% of the volume lies over 2.2 Å from any atom, where another cell of this glass has 1%. Such holes can put the density, the conductivity and the dielectric constants far under a dense film's."]}}, "thermal_conductivity": {"method": "Calculated by the harmonic theory of Allen and Feldman, in r²SCAN+rVV10 without spin, by our plane-wave PAW DFT code. That relaxed the cell's atoms again at its volume, to 0.003 eV/Å, and found its force constants by perturbation theory, at 500 eV and Γ. They were interpolated to 4×4×4 wavevectors, with the long-ranged forces of the Born charges. A mode's diffusivity sums its couplings to the others by the heat flux, and we gave that sum's delta function a Gaussian's standard deviation of 1.2 meV, which is four spacings of the lower half of the modes. The modes have Bose–Einstein statistics, and the structure is frozen at every temperature. Anharmonicity, the long free paths of sound waves, any electrons' heat and a film's interfaces are left out.", "known_error": "It usually reads low, and it failed its check on films. For about 55 bulk oxide glasses at room temperature, it gave a median 0.8 of the measured value, and 0.65 to 1.1 for eight in ten. About a quarter of those were measured as diffusivities, which we multiplied by our own heat capacities. For 19 oxide and nitride films the median was 0.8 too, but that range was 0.5 to 1.6, and it predicted the changes between one laboratory's films no better than assuming none. In–Zn and In–Ga–Zn oxides read 0.45 to 0.75, and no oxide of Hf or Zr could be checked. Other temperatures are nearly unchecked, and the cold values can be much lower still, as Si₃N₄'s was at 100 K.", "at_300_k_w_per_m_k": 0.56, "along_x_y_and_z_at_300_k_w_per_m_k": [0.54, 0.564, 0.577], "by_temperature_w_per_m_k": {"100 K": 0.305, "150 K": 0.402, "200 K": 0.47, "250 K": 0.521, "300 K": 0.56, "400 K": 0.616, "500 K": 0.651, "600 K": 0.673}}, "dielectric_response": {"method": "Perturbation theory in r²SCAN+rVV10 by our DFT code, on a shifted 2×2×2 mesh, with the ions' part from the harmonic modes at Γ. One soft mode can dominate that part in a cell.", "known_error": "These weren't themselves checked against measurements. In 356 oxide cells both constants were a median 2% above those of a method in VASP, whose static constant erred by about 25% against measured oxides. That one was 1.6 to 1.8 times too high for five of nine films with much La or Zr, and only 0.4 to 0.6 of the four highest measured constants, those of Nb₂O₅, SrTa₂O₆, LaLuO₃ and a bismuth borate.", "electronic_dielectric_constant": 3.14, "static_dielectric_constant": 10.5, "mean_born_charges_e": {"Hf": 5.0, "O": -2.12, "Si": 3.65, "Ta": 5.48}}, "run_times": ["r²SCAN+rVV10 relaxation, perturbation theory with a field and Allen–Feldman sums in our DFT code (104 atoms): 1,769 s on 16 vCPUs (AMD EPYC)."]}